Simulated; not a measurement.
{"formula": "HfRuIrGa", "space_group": "F-43m", "property": "lattice thermal conductivity", "of": {"temperature_K": 300}, "method": {"name": "the phonons' Boltzmann equation with three-phonon, four-phonon and isotope scattering but none by electrons, and wave-like tunnelling between branches, on forces from r²SCAN", "program": "The DFT code, phono3py 4.13 and FourPhonon 1.3, with our own scripts for the force constants", "known_error": "In our test of r²SCAN near 300 K on 44 crystals that are bonded in three dimensions, it lay typically 13% above single crystals' measured values and 50% above polycrystals', and one in ten was off by a factor of 2. None of those was a metal or a magnet, or held hydrogen."}, "notes": ["The conductivity is a mean over directions, for the perfect lattice as it is at 0 K, whether or not that survives to this temperature.", "The force constants were fitted to the forces in 84 randomly displaced supercells, without the long-range forces of Born charges, which need a gap.", "In r²SCAN the crystal has no gap, or one of under 0.1 eV. Heat that electrons carry, which is most of a good metal's, is left out, and so is their scattering of phonons. In our test, InAs, InSb and black phosphorus, whose calculated gaps are under 0.1 eV, came within 13% of their measured conductivities. Cu, TiC and θ-TaN came within 15% of the lattice's part in published calculations that have that scattering, but W was 4 times as high. Al was about 2 to 3.5 times as high as published even without it. TiN, HfN, TaC and NbC, which were checked for their high values, were 4 to 9 times as high as published lattice parts.", "The strongest bonds set the cubic forces' share, which says little of a loosely held atom.", "The carriers' medians are weighted by the heat that each mode carries, and that of the free path needn't be the product of the other two. These medians follow whichever modes still carry the heat, so more scattering can raise them.", "Branches are counted from the lowest at each wavevector.", "The phonons' mesh has 3,375 wavevectors, and a listed mode's share of the heat is that of all its equivalent wavevectors together. The modes nearest Γ also stand for the longer waves that the mesh misses, so their shares, and those of the lowest frequencies, depend on the mesh.", "Tunnelling between branches is in the conductivity, and is left out of the shares of the heat and of the medians.", "The grains' walls are taken to scatter every phonon.", "The crystal is taken as perfectly ordered, and any mixing of its elements on one kind of site, as in a solid solution, would usually lower the conductivity, and greatly if their masses differ widely.", "The heat capacity and the diffusivity too are the vibrations' alone.", "The supercells' electrons are smeared by 0.2 eV, which weakens any anomaly that comes from the Fermi surface.", "Wavevectors q are in the reciprocal axes of the conventional cell.", "The values leave out spin–orbit coupling."], "structure": {"cell": {"a": 6.254}, "sites": [["Hf", "4a", 0, 0, 0], ["Ru", "4c", 0.25, 0.25, 0.25], ["Ir", "4d", 0.75, 0.75, 0.75], ["Ga", "4b", 0.5, 0.5, 0.5]], "relaxed_in": "r²SCAN", "starting_structure": "a calculated one from the Open Quantum Materials Database"}, "values": {"conductivity_W_per_m_K": 14, "isotopically_pure_conductivity_W_per_m_K": 15, "conductivity_in_100_nm_grains_W_per_m_K": 9.8, "frequency_below_which_heat_is_carried_in_100_nm_grains_cm-1": {"50%": 102, "90%": 175}, "percent_of_heat_by_the_lowest_three_branches_in_100_nm_grains": 61, "lattice_thermal_diffusivity_mm2_per_s": 5.5, "isochoric_heat_capacity_MJ_per_m3_K": 2.57, "heat_carriers": {"median_free_path_nm": 27, "median_speed_km_per_s": 2.1, "median_lifetime_ps": 15, "percent_of_heat_capacity_that_carries_half_the_heat": 4.7}, "frequency_below_which_heat_is_carried_cm-1": {"50%": 92, "90%": 169}, "percent_of_heat_by_frequency_cm-1": {"0 to 20": 5, "20 to 40": 11, "40 to 60": 10, "60 to 80": 13, "80 to 100": 18, "100 to 120": 9, "120 to 140": 4, "140 to 160": 13, "160 to 180": 10, "180 to 200": 3, "over 200": 3}, "percent_of_heat_by_branch": {"1": 20, "2": 20, "3": 30, "4": 3, "5": 7, "6": 5, "7 to 12": 14}, "modes_that_carry_the_most_heat": [{"branch": 3, "at": "q = (1/15, 1/15, 1/15)", "equivalent_wavevectors": 8, "frequency_cm-1": 31, "speed_km_per_s": 5.0, "lifetime_ps": 58, "percent_of_heat": 3.0}, {"branch": 3, "at": "q = (2/15, 0, 0)", "equivalent_wavevectors": 6, "frequency_cm-1": 35, "speed_km_per_s": 4.8, "lifetime_ps": 81, "percent_of_heat": 2.8}, {"branch": 3, "at": "q = (1/5, 1/15, 1/15)", "equivalent_wavevectors": 24, "frequency_cm-1": 58, "speed_km_per_s": 4.7, "lifetime_ps": 24, "percent_of_heat": 2.4}, {"branch": 3, "at": "q = (1/3, 1/5, 1/15)", "equivalent_wavevectors": 48, "frequency_cm-1": 98, "speed_km_per_s": 3.8, "lifetime_ps": 20, "percent_of_heat": 2.1}, {"branch": 2, "at": "q = (1/15, 1/15, 1/15)", "equivalent_wavevectors": 8, "frequency_cm-1": 17, "speed_km_per_s": 2.7, "lifetime_ps": 120, "percent_of_heat": 1.7}, {"branch": 1, "at": "q = (1/15, 1/15, 1/15)", "equivalent_wavevectors": 8, "frequency_cm-1": 17, "speed_km_per_s": 2.7, "lifetime_ps": 120, "percent_of_heat": 1.7}, {"branch": 3, "at": "q = (1/3, 1/15, 1/15)", "equivalent_wavevectors": 24, "frequency_cm-1": 87, "speed_km_per_s": 4.0, "lifetime_ps": 25, "percent_of_heat": 1.6}, {"branch": 3, "at": "q = (2/15, 2/15, 0)", "equivalent_wavevectors": 12, "frequency_cm-1": 50, "speed_km_per_s": 4.8, "lifetime_ps": 26, "percent_of_heat": 1.5}], "heat_capacity_weighted_anharmonic_linewidth_percent_of_frequency": 0.38, "cubic_forces_at_classical_thermal_displacements_percent_of_harmonic": 11, "four_phonon_percent_of_heat_carrying_phonons_scattering": 9, "tunnelling_percent_of_conductivity": 1}, "ground_state": {"method": "r²SCAN", "program": "dft", "energy_above_hull_meV_per_atom": 0, "magnetic_order": "none"}, "notes_on_the_results": {"notes": ["The conductivity would be 13% higher without four-phonon scattering, and 2% lower in the relaxation-time approximation.", "Our own correction for the longest sound waves, which phono3py's mesh samples poorly, gives 6% of the conductivity.", "By the fitted force constants, the lowest optical mode at Γ is 169 cm⁻¹, with 55% of its kinetic energy on Ir, 24% on Ga and 20% on Hf; and the lowest mode of the waves that double the cell, at L, is 91 cm⁻¹, moving the atoms mostly across the wavevector, with 47% of its kinetic energy on Ir and 44% on Hf. A mode can be low because its atoms are heavy, so these shares needn't show which atom is held most loosely.", "A separate calculation of its harmonic spectrum, by frozen waves, found no imaginary mode at its own wavevectors."]}, "run_times": {"this_property": ["Drawing of randomly displaced supercells: 1 s on 4 vCPUs (AMD EPYC).", "r²SCAN single point, 80 runs: from 17 s (16 atoms, 96 k-points) to 84 s (32 atoms, 96 k-points) on 16 vCPUs, summing to 42 min.", "r²SCAN single point, 8 runs (16 atoms): from 28 s (4×4×4 k-mesh) to 46 s (72 k-points) on 4 vCPUs (AMD EPYC), summing to 5.0 min.", "phono3py and FourPhonon, phonon Boltzmann transport with three-phonon scattering and randomly sampled four-phonon processes, after a fit of force constants to given forces (4 atoms, 3,375 three-phonon q-points): 85 s on 16 vCPUs (Intel Xeon).", "Together these used 12 vCPU-hours."]}}